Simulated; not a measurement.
{"formula": "Bi4Ti3O12", "space_group": "Aea2", "property": "lattice thermal conductivity", "of": {"temperature_K": 300}, "method": {"name": "harmonic phonons by finite displacements in r²SCAN", "program": "Our DFT code for the forces and phonopy 4.13 for the interpolation, with our own scripts for the force constants and sums", "known_error": "In our tests of r²SCAN, 11 of 136 crystals with a measured structure had an imaginary mode, and in 7 crystals whose lowest mode was at 20i to 73i cm⁻¹, VASP's lay within 9 cm⁻¹ of it."}, "notes": ["The vibrations are calculated without spin–orbit coupling, which can shift them with such heavy atoms.", "The remaining notes are on the crystal's structure and ground state.", "With spin–orbit coupling a gap in r²SCAN is usually too narrow, so it needn't be nearer the real one than the gap without."], "caution": "Some of these results are doubtful; see the notes after them.", "structure": {"cell": {"a": 5.425, "b": 33.003, "c": 5.478}, "sites": [["Bi", "8b", 0.0006, 0.0662, 0], ["Bi", "8b", 0.023, 0.2114, 0.0219], ["Ti", "4a", 0, 0, 0.4551], ["Ti", "8b", 0.002, 0.3723, 0.9498], ["O", "8b", 0.0578, 0.1801, 0.4408], ["O", "8b", 0.0701, 0.4416, 0.9042], ["O", "8b", 0.2059, 0.3766, 0.6389], ["O", "8b", 0.2272, 0.11, 0.7009], ["O", "8b", 0.2387, 0.2501, 0.7443], ["O", "8b", 0.2454, 0.0092, 0.1687]], "relaxed_in": "r²SCAN", "starting_structure": "a calculated one from the Materials Project"}, "values": {"conductivity_W_per_m_K": null}, "ground_state": {"method": "r²SCAN", "program": "our DFT code", "energy_above_hull_meV_per_atom": 0, "magnetic_order": "none"}, "notes_on_the_results": {"notes": ["No conductivity was calculated, since the Boltzmann equation needs every phonon to be real.", "There are imaginary modes at 2 of the 6 wavevectors that were calculated. The lowest calculated mode is 54i cm⁻¹ at Γ. It has 96% of its kinetic energy on O. O moves furthest. So the crystal would distort at 0 K, unless zero-point motion prevents it. Heat can make such a structure stable, which harmonic phonons can't show.", "The remaining notes are on the crystal's structure and ground state.", "The ground state's band edges weren't searched for again with spin–orbit coupling, so its gap with that may be too wide.", "Without spin–orbit coupling, a wide gap in r²SCAN of an oxide of Bi is typically within about 10% of the measured edge of absorption."]}, "run_times": {"this_property": ["Our DFT code, r²SCAN single point, 260 runs: from 37 s (38 atoms, 72 k-points) to 3.7 min (76 atoms, 36 k-points) on 16 vCPUs (AMD EPYC), summing to 10 h.", "Our DFT code, r²SCAN DFPT permittivity and Born charges with their ground state (38 atoms, 30 k-points, further k-points of its own for the field's response): 97 s on 16 vCPUs (AMD EPYC).", "phonopy, phonon spectrum and thermal properties from given force constants (38 atoms): 14 s on 4 vCPUs (AMD EPYC).", "phonopy, phonon density of states from given force constants (38 atoms): 6 s on 4 vCPUs (AMD EPYC).", "Together these used 161 vCPU-hours."]}}